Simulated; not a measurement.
{"formula": "Ba2YPaO6", "space_group": "C2/m", "property": "refractive index and optical absorption", "method": {"name": "r²SCAN by independent particles, moved to HSE06's gap, without excitons, local fields, phonons or spin–orbit coupling", "program": "dft", "known_error": "In our tests on 54 crystals with direct gaps over 1.2 eV, it missed the refractive index measured below the gap by 3% on average, while Abbe numbers were about a quarter too high, and absorption near the edge was often only half the measured."}, "notes": ["If p, d or f levels of Pa form a band edge, spin–orbit coupling mixes them, which can brighten a weak or forbidden transition, though not one that parity forbids, and can shrink the spread between polarisations. r²SCAN misplaces the f levels of Pa, so the transitions from or to them are unreliable.", "The onsets share the error of HSE06's gap. In our three tests on gaps that end in an empty f level, HSE06 without spin–orbit coupling lay 0 to 1.1 eV above the measured optical gap.", "Coordinates of k are in the reciprocal axes of the conventional cell.", "The remaining notes are on the crystal's structure and ground state.", "Few compounds of Pa have been made, so a missing competing phase is likelier than usual.", "Where empty 5f levels set the gap, that in r²SCAN can be far narrower than a hybrid functional's, and we haven't tested it against measurement.", "With spin–orbit coupling a gap in r²SCAN is usually too narrow, so it needn't be nearer the real one than the gap without."], "caution": "Some of these results are doubtful; see the notes after them.", "values": {"refractive_index_at_long_wavelengths": 1.93, "electronic_permittivity": 3.72, "refractive_index_at_589_nm": 1.96, "refractive_index_at_589_nm_by_polarisation": {"along b": 1.95, "nearly perpendicular to the bc plane": 1.95, "at 4° from c": 1.97}, "birefringence_at_long_wavelengths": 0.02, "birefringence_at_589_nm": 0.022, "abbe_number": 46, "onset_of_direct_absorption_at_1_per_μm_eV": 6.11, "onset_above_band_gap_eV": 0.66, "onset_of_direct_absorption_at_10_per_μm_eV": 6.32, "direct_absorption_at_589_nm_per_μm": 0, "efficiency_of_an_ideal_solar_cell_0.5_μm_thick_by_direct_absorption_percent": 0.0}, "structure": {"cell": {"a": 10.702, "b": 6.177, "c": 6.225, "beta": 125.59}, "sites": [["Ba", "4i", 0.2502, 0, 0.7423], ["Y", "2a", 0, 0, 0], ["Pa", "2d", 0, 0.5, 0.5], ["O", "4i", 0.2553, 0, 0.1783], ["O", "8j", 0.0424, 0.2544, 0.2972]], "relaxed_in": "r²SCAN", "starting_structure": "a guess, made by putting other elements into another crystal's structure, and relaxing or resizing it with learned potentials"}, "ground_state": {"method": "r²SCAN", "program": "dft", "energy_above_hull_meV_per_atom": 0, "magnetic_order": "none"}, "notes_on_the_results": {"notes": ["Every transition is moved up by 1.63 eV, which makes the least direct gap 5.51 eV, as in HSE06. The band gap in HSE06 is 5.45 eV, and without phonons nothing is absorbed between the two.", "The transition across r²SCAN's least direct gap, at the zone-boundary point k = (1, 0, 0), is forbidden or nearly so: its Kane energy 2|p|²/m is under 0.01 eV. The first transition at that point whose mean Kane energy is 1 eV or more lies 2.94 eV higher.", "Direct absorption that is under 1 per μm, but can still matter in a thick piece, begins at the least direct gap of 5.51 eV.", "Some polarisation reaches 1 per μm at 6.05 eV, and at 6.16 eV all of them do, a spread of 0.12 eV. The first polarisation lies at 5° from c and the last along b, 90° apart.", "Up to 13 eV, the mean ε₂, smoothed by 0.1 eV, has peaks of 3.4 at 7.6 eV and 8.1 at 9.2 eV.", "Spin–orbit coupling, which is left out, narrows the least direct gap by 0.24 eV, and may move the onsets by as much."]}, "run_times": {"this_property": ["HSE06 single point with band energies (10 atoms, 3×3×3 k-mesh, bands at 6 k-points): 36 s on 16 vCPUs (Intel Xeon).", "r²SCAN single point with independent-particle optics (10 atoms, 5×5×5 k-mesh, 102 bands, k·p interpolation between the k-points): 63 s on 4 vCPUs (Intel Xeon).", "r²SCAN single point with independent-particle optics (10 atoms, 5×5×5 k-mesh, 1 k-point for the optics, 47 empty bands): 25 s on 4 vCPUs (Intel Xeon).", "Together these used 15 vCPU-minutes."]}}